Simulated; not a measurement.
{"material": "amorphous Sn₇₇Zn₁₃W₁₀ oxide", "nominal_atomic_percent": {"O": 66.33, "Sn": 25.93, "W": 3.37, "Zn": 4.38}, "how_its_cells_were_made": "The learned potential PET-MAD-S 1.6 cooled 6 melts of about 100 atoms (starting temperature 3100 to 3500 K) at 68 to 77 K/ps, with its pressure corrected to DFT's, to 45% of their starting temperature, and then to 300 K in a few ps. VASP, in r²SCAN+rVV10 without spin, then relaxed each glass's atoms and volume at 0 K. Springs kept the hot anions from pairing. So fast a quench leaves more disorder than a real glass has, and the composition may really crystallise or unmix.", "cell": "Number 1 of 6. One cell's values scatter about the glass's.", "atoms_in_the_cell": {"O": 66, "Sn": 26, "W": 3, "Zn": 5}, "structure": {"method": "A learned potential's quench, last relaxed in r²SCAN+rVV10 by our DFT code.", "cubic_cell_side_angstrom": 10.91, "positions_angstrom": {"O": [[0.72, 10.65, 3.74], [6.65, 5.89, 6.08], [5.71, 1.78, 5.36], [1.94, 7.47, 10.65], [7.31, 0.73, 7.47], [10.17, 9.87, 6.28], [8.32, 10.23, 9.46], [2.95, 2.99, 2.8], [1.6, 9.93, 1.1], [10.71, 6.61, 8.32], [8.74, 2.46, 10.5], [7.63, 3.34, 6.37], [6.91, 8.49, 1.23], [10.81, 2.36, 3.76], [5.41, 10.35, 9.87], [10.81, 7.2, 4.68], [10.7, 4.99, 2.06], [4.19, 9.09, 1.51], [4.72, 6.18, 1.91], [7.32, 9.42, 5.24], [7.26, 0.75, 0.51], [0.5, 3.94, 9.22], [0.71, 2.18, 0.92], [3.17, 2.97, 9.76], [5.75, 4.14, 4.13], [7.97, 6.82, 3.17], [2.27, 2.18, 5.39], [8.12, 1.17, 4.48], [6.02, 2.53, 9.58], [1.6, 7.16, 6.65], [6.53, 8.15, 8.06], [10.43, 7.63, 1.87], [8.33, 4.97, 8.51], [1.01, 4.71, 4.24], [1.98, 4.3, 6.8], [8.9, 4.54, 4.53], [10.38, 5.76, 10.66], [5.04, 3.76, 0.9], [5.06, 9.76, 6.43], [2.2, 4.82, 0.88], [1.53, 1.82, 7.99], [6.5, 10.49, 2.92], [10.48, 4.61, 6.72], [3.91, 10.83, 3.82], [7.55, 5.1, 0.35], [4.45, 1.24, 7.87], [3.65, 5.67, 4.32], [10.51, 0.93, 9.36], [5.66, 8.01, 4.04], [9.84, 10.71, 0.92], [4.44, 7.12, 6.71], [8.76, 7.19, 6.45], [9.28, 9.69, 3.37], [2.88, 8.32, 4.65], [3.42, 8.76, 8.66], [4.74, 3.8, 7.16], [2.05, 7.05, 2.66], [8.27, 7.47, 9.97], [4.53, 0.88, 0.98], [5.14, 6.1, 10.07], [7.57, 2.97, 2.31], [2.58, 5.6, 8.96], [10.5, 1.49, 6.22], [2.5, 0.38, 9.96], [0.54, 9.34, 8.59], [2.06, 10.39, 6.48]], "Sn": [[1.23, 2.11, 9.97], [0.48, 3.22, 5.51], [4.38, 1.26, 9.93], [3.99, 7.73, 2.98], [6.2, 2.35, 7.36], [0.95, 6.43, 1.03], [9.71, 6.05, 3.42], [9.88, 0.38, 4.6], [4.34, 4.37, 2.79], [3.15, 2.6, 7.11], [1.05, 3.41, 2.42], [5.72, 10.82, 4.76], [6.58, 10.07, 8.29], [3.21, 8.76, 6.64], [6.33, 7.83, 6.05], [1.84, 6.51, 4.66], [8.48, 5.18, 6.49], [7.5, 8.73, 3.22], [3.75, 4.79, 10.53], [6.95, 3.0, 0.49], [10.56, 7.95, 6.71], [0.02, 9.52, 2.22], [2.0, 9.3, 10.02], [0.42, 0.14, 7.53], [5.85, 10.2, 1.01], [7.37, 2.99, 4.28]], "W": [[8.96, 0.61, 10.52], [8.72, 5.83, 10.04], [1.01, 5.24, 8.14]], "Zn": [[4.72, 7.27, 8.68], [3.15, 10.8, 2.0], [2.32, 0.35, 4.73], [4.9, 5.15, 5.76], [6.23, 6.69, 0.76]]}}, "density": {"method": "The volume that VASP's r²SCAN+rVV10 gave after the learned potential's quench.", "known_error": "It was 4% from the measured density (root mean square) in 45 oxide glasses and dense films.", "g_per_cm3": 6.42}, "thermal_conductivity": {"method": "Calculated by the harmonic theory of Allen and Feldman, in r²SCAN+rVV10 without spin, by our plane-wave PAW DFT code. That relaxed the cell's atoms again at its volume, to 0.003 eV/Å, and found its force constants by perturbation theory, at 500 eV and Γ. They were interpolated to 4×4×4 wavevectors, with the long-ranged forces of the Born charges. A mode's diffusivity sums its couplings to the others by the heat flux, and we gave that sum's delta function a Gaussian's standard deviation of 1.1 meV, which is four spacings of the lower half of the modes. The modes have Bose–Einstein statistics, and the structure is frozen at every temperature. Anharmonicity, the long free paths of sound waves, any electrons' heat and a film's interfaces are left out.", "known_error": "It usually reads low, and it failed its check on films. For about 55 bulk oxide glasses at room temperature, it gave a median 0.8 of the measured value, and 0.65 to 1.1 for eight in ten. About a quarter of those were measured as diffusivities, which we multiplied by our own heat capacities. For 19 oxide and nitride films the median was 0.8 too, but that range was 0.5 to 1.6, and it predicted the changes between one laboratory's films no better than assuming none. In–Zn and In–Ga–Zn oxides read 0.45 to 0.75, and no oxide of Hf or Zr could be checked. Other temperatures are nearly unchecked, and the cold values can be much lower still, as Si₃N₄'s was at 100 K.", "at_300_k_w_per_m_k": 0.679, "along_x_y_and_z_at_300_k_w_per_m_k": [0.668, 0.638, 0.732], "by_temperature_w_per_m_k": {"100 K": 0.378, "150 K": 0.497, "200 K": 0.579, "250 K": 0.638, "300 K": 0.679, "400 K": 0.731, "500 K": 0.76, "600 K": 0.777}}, "dielectric_response": {"method": "Perturbation theory in r²SCAN+rVV10 by our DFT code, on a shifted 2×2×2 mesh, with the ions' part from the harmonic modes at Γ. One soft mode can dominate that part in a cell.", "known_error": "These weren't themselves checked against measurements. In 356 oxide cells both constants were a median 2% above those of a method in VASP, whose static constant erred by about 25% against measured oxides. That one was 1.6 to 1.8 times too high for five of nine films with much La or Zr, and only 0.4 to 0.6 of the four highest measured constants, those of Nb₂O₅, SrTa₂O₆, LaLuO₃ and a bismuth borate.", "electronic_dielectric_constant": 4.16, "static_dielectric_constant": 14.8, "mean_born_charges_e": {"O": -2.03, "Sn": 4.12, "W": 5.18, "Zn": 2.25}}, "run_times": ["r²SCAN+rVV10 relaxation, perturbation theory with a field and Allen–Feldman sums in our DFT code (100 atoms): 681 s on 16 vCPUs (AMD EPYC)."]}